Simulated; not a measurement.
{"formula": "RaB2C2", "space_group": "I4/mcm", "property": "orbital make-up of the electronic states", "method": {"name": "r²SCAN, with Löwdin's projections of the states", "program": "our DFT code", "known_error": "In our tests on 61 crystals, our DFT code and VASP agreed within 0.05 eV on a centre and 1 point on a share nine times in ten, but another choice of orbitals often changes a share by 10 to 60% of itself, and typically moves a centre by 0.1 eV, or by 0.3 for an early metal's d and 0.7 for a metal's p."}, "notes": ["Our DFT code projects the states on free atoms' orbitals, made orthogonal by Löwdin's method, and our own script averages over energy, so counts and shares are approximate.", "A shell's centre is the mean energy of the middle 80% of its filled states, over all its element's atoms, and its marks are the means around their 10% and 90% points. Its count includes its share of the bonds, so a formally empty shell has one too.", "Energies are from the valence-band top, and states are counted down to −17 eV. A shell may have gaps between its marks, so its centre is a mean and needn't be a level. Weight in a distant band can pull a mark far out, and the centre too.", "The shares of the highest filled and the lowest empty state are means over any states that are degenerate with them. Those within 0.3 eV can differ, since a flatter band nearby can outweigh that state.", "The rest of the states lies in shells that aren't named, such as most elements' outer s, or in no orbital, as between the atoms. Most metals' empty p shells aren't projected on, so their neighbours' counts and shares take in part of that weight.", "The empty d shell of Ra is projected on for the shares, and not for the counts.", "The d shell of Ra is wide enough to take in part of the neighbours' states, so its weight in the filled states can be too high.", "The values leave out spin–orbit coupling.", "The remaining notes are on the crystal's structure and ground state.", "Nearly all the compounds of Ra from which the hull is built are copies of like elements' compounds, so a missing competing phase is likelier than usual."], "caution": "The crystal's structure or ground state is in some doubt; see the notes after the results.", "values": {"filled_shells": {"B 2p": {"electrons_per_atom": 2.4, "centre_eV": null, "lower_mark_eV": null, "upper_mark_eV": -1.0}, "C 2p": {"electrons_per_atom": 3.6, "centre_eV": -3.27, "lower_mark_eV": -8.5, "upper_mark_eV": -0.6}}, "shares_within_0.3_eV_of_the_valence_band_top_percent": {"C 2p": 66, "B 2p": 18, "Ra 6d": 10, "the rest": 6}, "shares_within_0.3_eV_of_the_conduction_band_bottom_percent": {"Ra 6d": 53, "B 2p": 36, "C 2p": 8, "the rest": 3}, "shares_of_the_highest_filled_state_percent": {"C 2p": 65, "Ra 6d": 14, "B 2p": 13, "the rest": 8}, "shares_of_the_lowest_empty_state_percent": {"Ra 6d": 58, "B 2p": 37, "C 2p": 5, "the rest": 1}}, "structure": {"cell": {"a": 5.443, "c": 9.463}, "sites": [["Ra", "4a", 0, 0, 0.25], ["B", "8h", 0.1405, 0.6405, 0], ["C", "8h", 0.343, 0.843, 0]], "relaxed_in": "r²SCAN", "starting_structure": "a calculated one, made by putting other elements into a structure from the Materials Project or the Crystallography Open Database, with its cell estimated from like compounds, by learned potentials and a fit to DFT's volumes"}, "ground_state": {"method": "r²SCAN", "program": "our DFT code", "energy_above_hull_meV_per_atom": 48, "magnetic_order": "none"}, "notes_on_the_results": {"notes": ["Part of B 2p lies far down, among the s bands, which pull its lower mark down to −12.7 eV, and can pull its centre too, which comes out at −5.38 eV, so neither is given as a value.", "The remaining notes are on the crystal's structure and ground state.", "In r²SCAN, a gap as narrow as this crystal's is often half the real one, or less."]}, "run_times": {"this_property": ["Our DFT code, r²SCAN single point with density of states, 2 runs (10 atoms, 6×6×6 k-mesh, 12×12×12 k-mesh for the density of states): 4 to 14 s each on 16 vCPUs.", "Of these, the runs added for the analysis of the shells (methods run: r²SCAN) used 64 vCPU-seconds.", "Of these, the runs added for the analysis of the band edges (methods run: r²SCAN) used 3.7 vCPU-minutes.", "A calculation may also rest on runs that weren't added for it."]}}